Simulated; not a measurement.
{"formula": "K3Co2Br8", "space_group": "R-3m", "property": "altermagnetism and spin splitting", "method": {"name": "r²SCAN+U+rVV10 (U = 2.3 eV on Co)", "program": "dft", "known_error": "Its classing of a given order agreed with a second analysis for all 137 antiferromagnets in our tests, so it is as sure as the calculated order and structure."}, "notes": ["These values belong to the calculated collinear order, which may well not be the real one, and another order would have others.", "In the calculated order, spins are opposed in all of the Co–Co pairs at 5.32 Å and in none at 5.69 Å. The real crystal's pattern can be another.", "The remaining notes are on the crystal's structure and ground state.", "r²SCAN+U+rVV10 can choose the wrong magnetic order, or give one to a crystal that really has none."], "caution": "The crystal's structure or ground state is in some doubt; see the notes after the results.", "values": {"is_altermagnet": false, "largest_spin_moment_within_a_sphere_μB": 2.49}, "structure": {"cell": {"a": 7.226, "c": 27.6}, "sites": [["K", "3a", 0, 0, 0], ["K", "6c", 0, 0, 0.2044], ["Co", "6c", 0, 0, 0.4035], ["Br", "6c", 0, 0, 0.3179], ["Br", "18h", 0.1587, 0.8413, 0.1034]], "relaxed_in": "r²SCAN+U+rVV10 (U = 2.3 eV on Co)", "starting_structure": "a calculated one from the Alexandria database"}, "ground_state": {"method": "r²SCAN+U+rVV10", "program": "dft", "energy_above_hull_meV_per_atom": 85, "magnetic_order": "antiferromagnetic", "kind_of_order_is_decided_in_this_method": false}, "notes_on_the_results": {"notes": ["It isn't an altermagnet, since a translation takes one spin's atoms to the other's, which makes the two spins' bands the same at every k-point. None of the orders that were searched is one.", "The remaining notes are on the crystal's structure and ground state.", "The magnetic order is undecided, since the lowest states are too close to rank with confidence.", "The crystal comes out as a metal with its U, which suits insulators: a U favours moments, and an order of charges or orbitals that would open a gap can be missed."]}}